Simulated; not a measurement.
{"formula": "Ag6CrF12", "space_group": "R-3", "property": "dielectric response", "method": {"name": "PBEsol+U (U = 2.8 eV on Cr) perturbation theory, at 0 K", "program": "dft", "known_error": "In our tests of PBEsol on magnetic insulators, nearly all with a U, the electronic permittivity was typically 17% above the measured one (17 crystals, whose mean errors ran from 5 to 40%), and the static one typically 15% off, mostly too high, and at worst by about 43% (19, many measured at room temperature), but no tested crystal had a moment on a 4d or 5d metal."}, "notes": ["HSE06, or a U, can also open a gap in a crystal that is really a metal, and an insulator's response then doesn't apply to it.", "The remaining notes are on the crystal's structure and ground state.", "Without a U, r²SCAN can turn an insulating oxide or halide with moments into a metal.", "r²SCAN can give a metal moments that are too large, or that the real one lacks, and can choose the wrong order."], "caution": "Some of these results are doubtful; see the notes after them.", "structure": {"cell": {"a": 9.935, "c": 9.559}, "sites": [["Ag", "18f", 0.0439, 0.2529, 0.6555], ["Cr", "3a", 0, 0, 0], ["F", "18f", 0.02, 0.2286, 0.3974], ["F", "18f", 0.0451, 0.176, 0.8921]], "relaxed_in": "r²SCAN", "starting_structure": "a calculated one from the Alexandria database"}, "values": {"static_permittivity": null, "electronic_permittivity": null, "ionic_permittivity": null, "refractive_index": null, "principal_refractive_indices": null, "birefringence": null, "reflectance_below_the_gap": null, "electronic_polarisability_Å3_per_formula_unit": null, "static_permittivity_tensor": null, "electronic_permittivity_tensor": null, "born_charges_e": null, "infrared_active_frequencies_cm-1": null, "permittivity_that_each_adds": null, "other_optical_frequencies_cm-1": null, "highest_polar_longitudinal_frequency_cm-1": null}, "ground_state": {"method": "r²SCAN", "program": "dft", "energy_above_hull_meV_per_atom": 0, "magnetic_order": "ferrimagnetic"}, "notes_on_the_results": {"notes": ["No permittivity is given. In r²SCAN the gap is under 0.3 eV, so the crystal was relaxed again in PBEsol+U, with a U of 2.8 eV on Cr. These results are for that crystal, and the structure that is given is the one from which it began. The new cell is 0.9% smaller, and its gap on the k-mesh is 0.01 eV. In PBEsol+U the crystal has no gap, so it screens a steady field completely.", "The crystal has no gap in r²SCAN, and a separate run found one of 0.20 eV in HSE06.", "The remaining notes are on the crystal's structure and ground state.", "A non-collinear magnetic order, of which none was calculated, is likely to be lower."]}, "run_times": {"this_property": ["r²SCAN+U single point, 4 runs (19 atoms, spin-polarised): from 12 s (3×3×3 k-mesh, light settings) to 21 s (54 k-points) on 4 vCPUs (AMD EPYC), summing to 62 s.", "r²SCAN+U single point (19 atoms, 325 k-points, spin-polarised): 27 s on 16 vCPUs (AMD EPYC).", "r²SCAN+U search for the lowest filling of the orbitals, 2 runs (19 atoms, 3×3×3 k-mesh, spin-polarised, light settings): 20 to 25 s each on 4 vCPUs (AMD EPYC).", "r²SCAN+U relaxation (19 atoms, 160 k-points, spin-polarised, 7 steps): 34 s on 16 vCPUs (AMD EPYC).", "PBEsol+U single point, 4 runs (19 atoms, spin-polarised): from 10 s (3×3×3 k-mesh, light settings) to 15 s (54 k-points) on 4 vCPUs (AMD EPYC), summing to 47 s.", "PBEsol+U single point (19 atoms, 325 k-points, spin-polarised): 21 s on 16 vCPUs (AMD EPYC).", "PBEsol+U search for the lowest filling of the orbitals, 2 runs (19 atoms, 3×3×3 k-mesh, spin-polarised, light settings): 12 to 14 s each on 4 vCPUs (AMD EPYC).", "PBEsol+U relaxation (19 atoms, 160 k-points, spin-polarised, 6 steps): 22 s on 16 vCPUs (AMD EPYC).", "PBEsol+U single point with band energies, 2 runs (19 atoms, 325 k-points, spin-polarised): 17 s (bands at 10 k-points) and 31 s (bands at 174 k-points) on 16 vCPUs (AMD EPYC).", "Together these used 53 vCPU-minutes."]}}